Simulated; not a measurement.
{"material": "phosphorene on MoSi₂N₄", "family": "stacked monolayers of unlike semiconductors", "design": {"first": "MoSi2N4", "second": "phosphorene"}, "what": "The band offsets of one monolayer on another. The barrier for an electron is the second sheet's conduction edge less the first's, and for a hole the first's valence edge less the second's. Where a sheet's two faces are of different elements, the one named last faces the other sheet. A polar sheet's free structure may be given either way up. No sheet's stability was tested. Structures are Cartesian, in Å.", "method": "Each free sheet is relaxed in r²SCAN+rVV10 within its structure type, after a rough relaxation in PBEsol. Its band edges against the vacuum are HSE06's, with r²SCAN's shift by spin–orbit coupling. A slightly strained common cell, relaxed in r²SCAN+rVV10, adds the dipole that joining makes. It stands for a twisted or incommensurate stack, on which the spacing and binding depend. The sheets' mixing of states and screening of each other are left out, as are excitons, and an alloy is one ordered cell. All is in VASP, without spin polarisation.", "check_against_measurements": {"summary": "No barrier for electrons was scored against a measurement in this family. Five between dichalcogenides of Mo, W or Pt were missed by 0.07 eV on average (Baranowski 2017, Li 2021, Catanzaro 2023, Zhao 2024, Zhang 2025). The one that was found for another sheet, from MoS₂ into BN, is converted from two measurements for holes that disagree (Xing 2020, Huberich 2026), and the calculation is 1.3 eV under their mean. The barrier for holes failed its check, mostly through doubtful measurements that it missed by up to 2.8 eV, as from WSe₂ into SnS₂ (Zribi 2019). It was 0.4 to 0.5 eV too small into BN from three dichalcogenides (Ulstrup 2019, Sushko 2020, Magorrian 2022), and 0.4 too large from MoSe₂ into PbI₂ (Xiao 2020). From WS₂ into GaS it is 0.97 eV, against 0.58 for stoichiometric GaS and 0.92 for a sulphur-poor film (Lu 2021). The least change below is a guess from those misses. No binding energy was checked.", "properties": {"barrier for electrons": {"bar": "unchecked", "least_change_taken_as_resolved": "0.6 eV"}}, "failed": {"barrier for holes": "an error in a change of 1.12 eV, against a bar of 0.35 and 1.07 for predicting no change, mostly through three doubtful measurements among nine"}}, "caution": "Some of these results are doubtful; see the notes after them.", "first": {"name": "MoSi2N4", "formula": "MoSi2N4", "structure_type": "seven planes, like MoSi₂N₄", "edges_against_the_facing_vacuum_eV": {"r2SCAN": {"valence": -5.444, "conduction": -3.516}, "HSE06": {"valence": -5.892, "conduction": -3.493}, "HSE06_with_spin_orbit_shift": {"valence": -5.893, "conduction": -3.497}}, "edges_in_this_cell's_zone": ["Γ", "K"], "gap_eV": 2.396, "least_direct_gap_eV": 2.538, "vacuum_rise_from_far_to_facing_side_eV": -0.0, "before_relaxing": {"symbols": ["N", "Si", "N", "Mo", "N", "Si", "N"], "cell": [[2.9484, 0.0, 0.0], [-1.4742, 2.553389, 0.0], [0.0, 0.0, 21.283563]], "positions": [[1.4742, 0.85113, 7.0], [0.0, 1.70226, 7.643982], [0.0, 1.70226, 9.463982], [0.0, 0.0, 10.641782], [0.0, 1.70226, 11.819581], [0.0, 1.70226, 13.639581], [1.4742, 0.85113, 14.283563]]}, "relaxed": {"symbols": ["N", "Si", "N", "Mo", "N", "Si", "N"], "cell": [[2.891217, 0.0, 0.0], [-1.445609, 2.503867, 0.0], [0.0, 0.0, 20.957404]], "positions": [[1.445609, 0.834622, 7.0], [0.0, 1.669245, 7.495911], [0.0, 1.669245, 9.231317], [0.0, -0.0, 10.478702], [0.0, 1.669245, 11.726088], [0.0, 1.669245, 13.461494], [1.445609, 0.834622, 13.957404]]}}, "second": {"name": "phosphorene", "formula": "P", "structure_type": "puckered, like black phosphorus", "edges_against_the_facing_vacuum_eV": {"r2SCAN": {"valence": -5.189, "conduction": -4.121}, "HSE06": {"valence": -5.442, "conduction": -3.887}, "HSE06_with_spin_orbit_shift": {"valence": -5.441, "conduction": -3.887}}, "edges_in_this_cell's_zone": ["0.09 Å⁻¹ from Γ", "Γ"], "gap_eV": 1.554, "least_direct_gap_eV": 1.555, "vacuum_rise_from_far_to_facing_side_eV": 0.0, "before_relaxing": {"symbols": ["P", "P", "P", "P"], "cell": [[3.2956, 0.0, 0.0], [0.0, 4.5368, 0.0], [0.0, 0.0, 16.0972]], "positions": [[0.0, 0.362944, 9.0972], [1.6478, 1.905456, 9.0972], [1.6478, 2.631344, 7.0], [0.0, -0.362944, 7.0]]}, "relaxed": {"symbols": ["P", "P", "P", "P"], "cell": [[3.280529, 0.0, 0.0], [0.0, 4.582374, 0.0], [0.0, 0.0, 16.082284]], "positions": [[0.0, 0.414175, 9.082284], [1.640265, 1.877012, 9.082284], [1.640265, 2.705361, 7.0], [0.0, 4.168199, 7.0]]}}, "alignment": "type I, with both carriers lowest in phosphorene", "barriers_from_first_into_second_eV": {"electron": -0.232, "hole": -0.61}, "stack": {"principal_strains": [[0.0287, -0.0086], [0.0089, -0.0264]], "spacing_A": 3.463, "rigid_binding_meV_per_A2": 19.14, "rise_of_second_sheet_by_the_dipole_eV": 0.158, "before_relaxing": {"symbols": ["N", "Si", "N", "Mo", "N", "Si", "N", "N", "Si", "N", "Mo", "N", "Si", "N", "N", "Si", "N", "Mo", "N", "Si", "N", "N", "Si", "N", "Mo", "N", "Si", "N", "N", "Si", "N", "Mo", "N", "Si", "N", "N", "Si", "N", "Mo", "N", "Si", "N", "N", "Si", "N", "Mo", "N", "Si", "N", "N", "Si", "N", "Mo", "N", "Si", "N", "N", "Si", "N", "Mo", "N", "Si", "N", "N", "Si", "N", "Mo", "N", "Si", "N", "N", "Si", "N", "Mo", "N", "Si", "N", "N", "Si", "N", "Mo", "N", "Si", "N", "P", "P", "P", "P", "P", "P", "P", "P", "P", "P", "P", "P", "P", "P", "P", "P", "P", "P", "P", "P", "P", "P", "P", "P"], "cell": [[8.922578, 0.0, 0.0], [-0.0, 9.928909, 0.0], [0.0, 0.0, 26.243688]], "positions": [[5.948385, 3.309637, 7.0], [5.948385, 1.654818, 7.495911], [5.948385, 1.654818, 9.231317], [7.435482, 2.482227, 10.478702], [5.948385, 1.654818, 11.726088], [5.948385, 1.654818, 13.461494], [5.948385, 3.309637, 13.957404], [4.461289, 0.82741, 7.0], [4.461288, 9.1015, 7.495911], [4.461288, 9.1015, 9.231317], [5.948385, -0.0, 10.478702], [4.461288, 9.1015, 11.726088], [4.461288, 9.1015, 13.461494], [4.461289, 0.82741, 13.957404], [5.948385, 8.274092, 7.0], [5.948385, 6.619273, 7.495911], [5.948385, 6.619273, 9.231317], [7.435482, 7.446682, 10.478702], [5.948385, 6.619273, 11.726088], [5.948385, 6.619273, 13.461494], [5.948385, 8.274092, 13.957404], [4.461289, 5.791864, 7.0], [4.461288, 4.137046, 7.495911], [4.461288, 4.137046, 9.231317], [5.948385, 4.964455, 10.478702], [4.461288, 4.137046, 11.726088], [4.461288, 4.137046, 13.461494], [4.461289, 5.791864, 13.957404], [2.974193, 3.309637, 7.0], [2.974192, 1.654818, 7.495911], [2.974192, 1.654818, 9.231317], [4.461289, 2.482227, 10.478702], [2.974192, 1.654818, 11.726088], [2.974192, 1.654818, 13.461494], [2.974193, 3.309637, 13.957404], [1.487096, 0.82741, 7.0], [1.487096, 9.1015, 7.495911], [1.487096, 9.1015, 9.231317], [2.974193, -0.0, 10.478702], [1.487096, 9.1015, 11.726088], [1.487096, 9.1015, 13.461494], [1.487096, 0.82741, 13.957404], [2.974193, 8.274092, 7.0], [2.974192, 6.619273, 7.495911], [2.974192, 6.619273, 9.231317], [4.461289, 7.446682, 10.478702], [2.974192, 6.619273, 11.726088], [2.974192, 6.619273, 13.461494], [2.974193, 8.274092, 13.957404], [1.487096, 5.791864, 7.0], [1.487096, 4.137046, 7.495911], [1.487096, 4.137046, 9.231317], [2.974193, 4.964455, 10.478702], [1.487096, 4.137046, 11.726088], [1.487096, 4.137046, 13.461494], [1.487096, 5.791864, 13.957404], [-0.0, 3.309637, 7.0], [-0.0, 1.654818, 7.495911], [-0.0, 1.654818, 9.231317], [1.487096, 2.482227, 10.478702], [-0.0, 1.654818, 11.726088], [-0.0, 1.654818, 13.461494], [-0.0, 3.309637, 13.957404], [7.435482, 0.82741, 7.0], [7.435481, 9.1015, 7.495911], [7.435481, 9.1015, 9.231317], [0.0, 0.0, 10.478702], [7.435481, 9.1015, 11.726088], [7.435481, 9.1015, 13.461494], [7.435482, 0.82741, 13.957404], [-0.0, 8.274092, 7.0], [-1e-06, 6.619273, 7.495911], [-1e-06, 6.619273, 9.231317], [1.487096, 7.446682, 10.478702], [-1e-06, 6.619273, 11.726088], [-1e-06, 6.619273, 13.461494], [-0.0, 8.274092, 13.957404], [7.435482, 5.791864, 7.0], [7.435481, 4.137046, 7.495911], [7.435481, 4.137046, 9.231317], [-0.0, 4.964455, 10.478702], [7.435481, 4.137046, 11.726088], [7.435481, 4.137046, 13.461494], [7.435482, 5.791864, 13.957404], [0.713231, 6.789273, 17.161404], [2.137414, 5.134454, 17.161404], [2.943874, 5.134454, 19.243688], [4.368058, 6.789273, 19.243688], [5.17452, 6.789273, 17.161404], [6.598703, 5.134454, 17.161404], [7.405163, 5.134454, 19.243688], [8.829347, 6.789273, 19.243688], [0.713231, 3.479636, 17.161404], [2.137414, 1.824818, 17.161404], [2.943874, 1.824818, 19.243688], [4.368058, 3.479636, 19.243688], [5.17452, 3.479636, 17.161404], [6.598703, 1.824818, 17.161404], [7.405163, 1.824818, 19.243688], [8.829347, 3.479636, 19.243688], [0.713231, 0.17, 17.161404], [2.137414, 8.44409, 17.161404], [2.943874, 8.44409, 19.243688], [4.368058, 0.17, 19.243688], [5.17452, 0.17, 17.161404], [6.598703, 8.44409, 17.161404], [7.405163, 8.44409, 19.243688], [8.829347, 0.17, 19.243688]]}, "relaxed": {"symbols": ["N", "Si", "N", "Mo", "N", "Si", "N", "N", "Si", "N", "Mo", "N", "Si", "N", "N", "Si", "N", "Mo", "N", "Si", "N", "N", "Si", "N", "Mo", "N", "Si", "N", "N", "Si", "N", "Mo", "N", "Si", "N", "N", "Si", "N", "Mo", "N", "Si", "N", "N", "Si", "N", "Mo", "N", "Si", "N", "N", "Si", "N", "Mo", "N", "Si", "N", "N", "Si", "N", "Mo", "N", "Si", "N", "N", "Si", "N", "Mo", "N", "Si", "N", "N", "Si", "N", "Mo", "N", "Si", "N", "N", "Si", "N", "Mo", "N", "Si", "N", "P", "P", "P", "P", "P", "P", "P", "P", "P", "P", "P", "P", "P", "P", "P", "P", "P", "P", "P", "P", "P", "P", "P", "P"], "cell": [[8.922578, 0.0, 0.0], [0.0, 9.928909, 0.0], [0.0, 0.0, 26.493486]], "positions": [[5.948105, 3.327741, 7.000721], [5.947869, 1.655053, 7.48606], [5.948083, 1.644842, 9.224024], [7.435474, 2.465591, 10.464635], [5.948732, 1.645513, 11.704291], [5.949181, 1.654563, 13.441091], [5.950091, 3.327008, 13.929223], [4.460974, 0.845858, 7.000037], [4.460886, 9.101805, 7.485349], [4.461003, 9.091695, 9.223631], [5.94831, -0.017242, 10.465181], [4.461412, 9.091506, 11.706393], [4.460053, 9.102296, 13.444153], [4.462149, 0.847667, 13.925686], [5.948106, 8.292196, 7.000723], [5.947885, 6.619507, 7.486053], [5.948038, 6.609275, 9.224023], [7.435407, 7.429916, 10.465141], [5.947745, 6.609885, 11.704232], [5.947412, 6.618833, 13.440932], [5.946052, 8.291358, 13.92878], [4.460973, 5.810276, 7.000072], [4.460908, 4.137308, 7.485461], [4.460994, 4.126955, 9.223865], [5.947938, 4.947168, 10.465173], [4.461207, 4.125799, 11.70795], [4.460254, 4.136005, 13.448015], [4.462243, 5.808493, 13.928688], [2.973941, 3.327732, 7.000735], [2.973687, 1.655056, 7.486062], [2.973831, 1.644897, 9.224084], [4.460824, 2.465458, 10.465183], [2.973527, 1.645036, 11.70673], [2.974332, 1.655964, 13.445841], [2.971826, 3.328587, 13.929762], [1.486822, 0.845887, 7.0], [1.486699, 9.101801, 7.485389], [1.486768, 9.091557, 9.223605], [2.974087, -0.01671, 10.465023], [1.486736, 9.091788, 11.70514], [1.487325, 9.101101, 13.442098], [1.486974, 0.844877, 13.929092], [2.97391, 8.292165, 7.000599], [2.973658, 6.61955, 7.485985], [2.973848, 6.609183, 9.22402], [4.460759, 7.430025, 10.464637], [2.974117, 6.608215, 11.705953], [2.975559, 6.618102, 13.443965], [2.974203, 8.291869, 13.922993], [1.486783, 5.810331, 7.000006], [1.486684, 4.137341, 7.485386], [1.486761, 4.127131, 9.223577], [2.974331, 4.947238, 10.464967], [1.487152, 4.127482, 11.704886], [1.486696, 4.136819, 13.441775], [1.486551, 5.809618, 13.928937], [-0.000317, 3.327709, 7.000572], [-0.000514, 1.655088, 7.485978], [-0.000305, 1.644711, 9.223996], [1.486767, 2.465253, 10.464836], [-0.000228, 1.643782, 11.70569], [-0.001683, 1.653418, 13.44357], [5.5e-05, 3.32728, 13.922525], [7.43519, 0.84582, 7.000088], [7.43506, 9.101782, 7.48545], [7.435114, 9.09142, 9.223875], [-0.000667, -0.017266, 10.464976], [7.435157, 9.090257, 11.708101], [7.436019, 9.100557, 13.448137], [7.434293, 0.844253, 13.928566], [-0.000326, 8.292179, 7.00065], [8.922052, 6.619538, 7.486008], [8.922299, 6.609352, 9.224122], [1.486921, 7.429676, 10.464855], [8.922837, 6.609598, 11.70659], [8.921762, 6.620403, 13.445848], [0.001899, 8.293006, 13.930002], [7.435201, 5.81031, 7.000041], [7.435078, 4.137362, 7.485354], [7.435103, 4.127217, 9.223637], [-0.000475, 4.94774, 10.465004], [7.434994, 4.126936, 11.706614], [7.436256, 4.137825, 13.444533], [7.434419, 5.811897, 13.925938], [0.694311, 6.788323, 17.387146], [2.159974, 5.134939, 17.390029], [2.928407, 5.135938, 19.491139], [4.386392, 6.790555, 19.490275], [5.158895, 6.792437, 17.388495], [6.61574, 5.132136, 17.390663], [7.389266, 5.134008, 19.491776], [8.847358, 6.788251, 19.488719], [0.698411, 3.480801, 17.393486], [2.158135, 1.824334, 17.388546], [2.928549, 1.823883, 19.489822], [4.385349, 3.479752, 19.489823], [5.150738, 3.480924, 17.389553], [6.615595, 1.827441, 17.388755], [7.389079, 1.826118, 19.490744], [8.847438, 3.479596, 19.493486], [0.692067, 0.171318, 17.388683], [2.153479, 8.445193, 17.392473], [2.927812, 8.444483, 19.493352], [4.386229, 0.168927, 19.491444], [5.159154, 0.166626, 17.390864], [6.623761, 8.444948, 17.391693], [7.390293, 8.444393, 19.491738], [8.847177, 0.171438, 19.48971]]}}, "notes_on_the_results": {"warnings": ["One barrier is too near zero for this method to settle the type of alignment."]}, "run_times": ["r²SCAN+rVV10 relaxation of a free sheet in VASP, on 11×11 k-points (7 atoms): 274 s on 16 vCPUs (AMD EPYC).", "r²SCAN and HSE06 bands of a free sheet in VASP, on 18×18 k-points (7 atoms): 652 s on 16 vCPUs (AMD EPYC).", "r²SCAN bands of a free sheet with spin–orbit coupling in VASP, on 36×36 k-points (7 atoms): 865 s on 16 vCPUs (AMD EPYC).", "r²SCAN+rVV10 relaxation of a free sheet in VASP, on 10×7 k-points (4 atoms): 327 s on 16 vCPUs (Intel Xeon).", "r²SCAN and HSE06 bands of a free sheet in VASP, on 14×10 k-points (4 atoms): 232 s on 16 vCPUs (AMD EPYC).", "r²SCAN bands of a free sheet with spin–orbit coupling in VASP, on 42×30 k-points (4 atoms): 852 s on 16 vCPUs (AMD EPYC).", "r²SCAN+rVV10 search for the stack's spacing in VASP, on 3×3 k-points (108 atoms): 1,887 s on 16 vCPUs (Intel Xeon).", "r²SCAN+rVV10 relaxation of the stack in VASP, on 3×3 k-points (108 atoms): 3,389 s on 16 vCPUs (Intel Xeon).", "r²SCAN+rVV10 energy and dipole of the stack in VASP, on 3×3 k-points (108 atoms): 2,933 s on 16 vCPUs (AMD EPYC).", "r²SCAN+rVV10 energy and dipole of the stack's lower sheet in VASP, on 3×3 k-points (84 atoms): 1,235 s on 16 vCPUs (AMD EPYC).", "r²SCAN+rVV10 energy and dipole of the stack's upper sheet in VASP, on 3×3 k-points (24 atoms): 279 s on 16 vCPUs (Intel Xeon)."]}